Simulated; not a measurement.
{"formula": "CrHf3S6", "space_group": "R-3", "property": "relaxed structure and formation energy", "method": {"name": "r²SCAN", "program": "dft", "known_error": "On magnetic metals in our tests, it missed measured formation enthalpies by 0.08 eV per atom and volumes by 2% on average. Its competing phases and elements may have used any of our builds. Put on one zero, their energies agreed within 0.13 meV per atom in nine of ten, but about one magnetic run in fifty ended in another state."}, "notes": ["A learned potential took the relaxation's first steps, and DFT finished it. No distortion of lower symmetry was looked for, except any that an order of spins or orbitals brings, so the crystal may be unstable against one.", "The values with spin–orbit coupling rest on a further run, with no atom moved and the spins started along c. All the others leave it out.", "The hull is built from a list of measured and predicted phases of these elements, in the same method. Most of those were relaxed by a learned potential and then loosely by DFT, which in a few left the potential's cell as it was.", "In our tests the cohesive energies of 22 transition metals missed by 0.4 eV per atom on average, and a compound carries its elements' errors in proportion.", "The states at the Fermi level are averaged over about 0.1 eV.", "A label such as Hf1 counts that element's sites, in the structure's order.", "Our list of phases has no other structure of this formula, so none was compared.", "Without a U, r²SCAN can turn an insulating sulfide or selenide with moments into a metal, as r²SCAN did GaV₄S₈ in our tests, though most such metals had no gap in HSE06 either.", "r²SCAN can give a metal moments that are too large, or that the real one lacks, and can choose the wrong order.", "r²SCAN puts the magnetic metals Cr, Fe and Co too low in energy beside many of their compounds, so this crystal's energy above the hull may be too high."], "values": {"formation_energy_eV_per_atom": -1.618, "energy_above_hull_meV_per_atom": 6, "cohesive_energy_eV_per_atom": 5.65, "band_gap_eV": 0.0, "states_at_fermi_level_per_eV_per_atom": 0.26, "unenhanced_sommerfeld_coefficient_mJ_per_K2_per_mol_of_atoms": 0.62, "density_g_per_cm3": 6.39, "volume_Å3_per_atom": 20.28, "magnetic_order": "antiferromagnetic", "kind_of_order_is_decided_in_this_method": true, "net_moment_μB_per_formula_unit": 0.0, "formation_energy_with_spin_orbit_eV_per_atom": -1.615, "band_gap_with_spin_orbit_eV": 0.0, "states_at_fermi_level_with_spin_orbit_per_eV_per_atom": 0.27, "dimensions_of_bonding": 3, "is_polar": false, "nearest_neighbours_Å": {"Hf–S": 2.53, "Cr–S": 2.54}, "neighbours": {"Cr": "6 S at 2.54 Å and 2 Hf at 3.16 Å [CrS₆ octahedron]", "Hf1": "6 S at 2.56 Å [HfS₆ octahedron]", "Hf2": "6 S (3 at 2.53 and 3 at 2.59 Å) and 1 Cr at 3.16 Å [HfS₆ octahedron, angles 85 to 92°]", "S": "3 Hf (1 at 2.53, 1 at 2.56 and 1 at 2.59 Å) and 1 Cr at 2.54 Å"}, "shortest_distances_of_other_pairs_Å": {"Hf–Hf": 3.58}, "lowest_mixture_of_other_formulas": [{"formula": "HfS2", "space_group": "P-3m1", "share_of_atoms": 0.9, "formation_energy_eV_per_atom": -1.804, "structure_is_from": "the Materials Project"}, {"formula": "Cr", "share_of_atoms": 0.1}], "energy_above_that_mixture_meV_per_atom": 6}, "structure": {"cell": {"a": 6.2, "c": 18.274}, "sites": [["Cr", "3a", 0, 0, 0], ["Hf", "3b", 0, 0, 0.5], ["Hf", "6c", 0, 0, 0.1727], ["S", "18f", 0.0044, 0.3286, 0.0843]], "relaxed_in": "r²SCAN", "before_relaxation": {"source": "a calculated one from the Alexandria database", "space_group": "R-3", "cell": {"a": 6.171, "c": 17.985}, "sites": [["Cr", "3a", 0, 0, 0], ["Hf", "3b", 0, 0, 0.5], ["Hf", "6c", 0, 0, 0.1714], ["S", "18f", 0.0041, 0.3286, 0.0817]]}}, "notes_on_the_results": {"notes": ["Through its 6 S, Cr shares faces with 2 Hf, and corners with 12 Hf. Through its 6 S, Hf1 shares edges with 6 Hf, and corners with 6 Cr. Through its 6 S, Hf2 shares a face with 1 Cr, edges with 6 Hf, and corners with 3 Cr.", "The formation energy is relative to antiferromagnetic bcc Cr, hcp Hf and orthorhombic S₈.", "Its electrons could fill whole bands, but these overlap the next by at least 1.04 eV."]}, "run_times": {"relaxation_and_ground_state": ["The learned potential PET-OMat, first guess at the structure, which DFT may not use (10 atoms): 10 s on 4 vCPUs (AMD EPYC).", "r²SCAN single point, 2 runs (10 atoms, spin-polarised): 11 s (100 k-points, light settings) and 12 s (4×4×4 k-mesh) on 4 vCPUs (AMD EPYC).", "r²SCAN single point, 14 runs (spin-polarised): from 8 s (10 atoms, 245 k-points, light settings) to 43 s (20 atoms, 200 k-points, light settings) on 16 vCPUs (AMD EPYC), summing to 3.9 min.", "r²SCAN relaxation, 5 runs (spin-polarised): from 22 s (10 atoms, 6×6×6 k-mesh, 7 steps) to 1.8 min (20 atoms, 240 k-points, 4 steps) on 16 vCPUs (AMD EPYC), summing to 4.8 min.", "r²SCAN single point with band energies (20 atoms, 256 k-points, bands at 118 k-points, spin-polarised): 75 s on 16 vCPUs (AMD EPYC).", "r²SCAN single point with density of states (20 atoms, 50 k-points, 400-point k-mesh for the density of states, spin-polarised): 26 s on 16 vCPUs (AMD EPYC).", "r²SCAN+SOC single point with density of states (20 atoms, 50 k-points, 400-point k-mesh for the density of states): 70 s on 16 vCPUs (AMD EPYC).", "Together these used 3.1 vCPU-hours."]}}